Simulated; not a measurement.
{"material": "amorphous Ge₂Nd₂O₇ on 4H-SiC", "family": "amorphous insulators on GaN and silicon carbide", "design": {"channel": "4H-SiC", "host": "Ge", "guest": "Nd", "share": 0.5, "nitrogen": 0}, "what": "one cell of amorphous Ge₂Nd₂O₇", "formula": "Nd18Ge18O63", "method": "Quenched from the melt with the learned potential PET-MAD, which also gave the vibrations, and relaxed with its cell in r²SCAN (our DFT code). The gap with vibrations is from one snapshot, so its difference from the gap at rest is noisy. A gap is at Γ. It passes over one filled level for every 20 anions, and up to as many empty ones that are spread over fewer than ten atoms. The optical permittivity is from r²SCAN in VASP.", "check_against_measurements": {"summary": "Barriers for holes were compared with 18 photoemission values from three groups, mostly of simple oxides on GaN. A change of insulator within one group's values was 0.63 eV off, against 1.03 eV for predicting no change, but among the metal oxides alone it was hardly better than predicting no change. Barriers for electrons failed the same check (1.6 eV off, no better than no change), and oxynitrides, the interface's own dipole and the other properties are unchecked.", "properties": {"barrier for holes": {"bar": "missed, with an error in a change of 0.63 eV, where 0.5 was allowed and predicting no change gives 1.03", "least_change_taken_as_resolved": "0.65 eV"}}, "failed": {"barrier for electrons": "an error in a change of 1.63 eV, against a bar of 0.50 and 1.60 for predicting no change"}}, "known_limit": "Against 12 measured cases on GaN and SiC, ten of this method's conduction edges were within about 0.8 eV, as often high as low. MgO's was about 3 eV too low, and that of an oxide of Al and Ti 1.5 eV too high. So a change in the barrier for electrons between insulators was no better than predicting none. Where our DFT code holds a lanthanide's 4f shell in the core, it uses pslibrary's PAW files with an added f projector. That projector was set by agreement with VASP, so a repeat in VASP isn't wholly independent.", "caveats": ["The learned potential treated Nd as La. DFT has Nd with its 4f shell in the core, so the edges leave out any 4f levels.", "By our own rule, a cell is partly crystallised if its cations' strongest Bragg peak is over half a perfect crystal's. Glassy ones have 0.15 to 0.4 of it, and some lie between.", "The hybrid's gaps of these glasses can miss those of real films by about 2 eV either way. Silica's is 9.9 eV against a measured 8.9 (Afanas'ev and Stesmans, 2000), and MgO's barriers on GaN are 2.3 eV for holes and 0.1 for electrons, against a measured 1.2 and 2.8 (Supardan and colleagues, 2019)."], "quench_ps": 13.8, "partly_crystallised": false, "density_g_cm3": 5.734, "optical_permittivity_zz": 3.542, "gap_ev": {"r2scan": 3.634, "hse06": 4.724, "dielectric_dependent_pbe0": 5.778, "dielectric_dependent_pbe0_with_vibrations": 5.511}, "cations": {"Ge": {"anions_around": 4.222, "median_bond_angstrom": 1.769}, "Nd": {"anions_around": 7.222, "median_bond_angstrom": 2.451}}, "largest_force_left_ev_angstrom": 0.018, "structure_from_learned_potential": {"lattice_angstrom": [[11.479, 0.0, 0.0], [0.0, 11.479, 0.0], [0.0, 0.0, 11.479]], "sites_fractional": [["O", 0.6333, 0.9973, 0.6532], ["Ge", 0.9195, 0.6869, 0.4973], ["Ge", 0.1348, 0.6806, 0.89], ["O", 0.4233, 0.4724, 0.5715], ["O", 0.3886, 0.7788, 0.6426], ["O", 0.9079, 0.3825, 0.7575], ["O", 0.7778, 0.8208, 0.8195], ["Ge", 0.4392, 0.033, 0.3691], ["O", 0.6936, 0.6358, 0.9491], ["O", 0.049, 0.1897, 0.8201], ["Nd", 0.8097, 0.8873, 0.2599], ["O", 0.5595, 0.0711, 0.2762], ["O", 0.3318, 0.5185, 0.3405], ["O", 0.6805, 0.736, 0.2404], ["O", 0.5257, 0.7976, 0.8875], ["Ge", 0.9214, 0.8016, 0.7609], ["O", 0.5351, 0.2039, 0.741], ["O", 0.5804, 0.4428, 0.3863], ["Nd", 0.7505, 0.5644, 0.2997], ["O", 0.5947, 0.3193, 0.9567], ["O", 0.513, 0.5183, 0.0877], ["Ge", 0.5771, 0.0518, 0.1221], ["O", 0.4973, 0.1488, 0.4823], ["O", 0.3166, 0.0142, 0.6695], ["Nd", 0.7559, 0.035, 0.9278], ["O", 0.1849, 0.0241, 0.8853], ["O", 0.9907, 0.9525, 0.3862], ["O", 0.6922, 0.1473, 0.1011], ["Nd", 0.5539, 0.729, 0.098], ["Nd", 0.7821, 0.4487, 0.6017], ["Ge", 0.9274, 0.2798, 0.3922], ["Nd", 0.1801, 0.3679, 0.8578], ["O", 0.8464, 0.2382, 0.944], ["O", 0.222, 0.5071, 0.6861], ["O", 0.2674, 0.267, 0.6833], ["O", 0.9015, 0.8083, 0.6098], ["O", 0.979, 0.927, 0.8349], ["Ge", 0.5659, 0.3735, 0.0983], ["O", 0.8361, 0.116, 0.7447], ["O", 0.2253, 0.562, 0.9212], ["O", 0.9013, 0.7154, 0.3458], ["Nd", 0.2991, 0.1577, 0.1329], ["Ge", 0.4586, 0.5266, 0.4256], ["O", 0.8465, 0.1646, 0.3243], ["Nd", 0.9323, 0.204, 0.1332], ["Nd", 0.7915, 0.454, 0.9546], ["Ge", 0.6518, 0.7245, 0.8351], ["O", 0.6059, 0.6621, 0.7074], ["Nd", 0.3721, 0.9446, 0.864], ["Nd", 0.1213, 0.5136, 0.3975], ["O", 0.4553, 0.9254, 0.4781], ["Ge", 0.3361, 0.8995, 0.5732], ["O", 0.1028, 0.1096, 0.1259], ["O", 0.9664, 0.5436, 0.5332], ["Nd", 0.3127, 0.4967, 0.1324], ["Nd", 0.6172, 0.7966, 0.5385], ["O", 0.8691, 0.5727, 0.1269], ["O", 0.0574, 0.7046, 0.0237], ["O", 0.2544, 0.325, 0.0349], ["O", 0.7653, 0.6398, 0.5125], ["Nd", 0.6431, 0.2548, 0.3438], ["Ge", 0.5897, 0.1358, 0.6102], ["O", 0.0641, 0.0267, 0.6337], ["Nd", 0.0749, 0.9291, 0.0471], ["O", 0.2222, 0.9227, 0.4719], ["Ge", 0.0796, 0.041, 0.7798], ["O", 0.4136, 0.4183, 0.8194], ["Nd", 0.1956, 0.1505, 0.5222], ["Ge", 0.0142, 0.564, 0.0904], ["O", 0.3513, 0.7043, 0.1443], ["Ge", 0.5433, 0.3417, 0.8112], ["Ge", 0.9028, 0.2391, 0.8004], ["Ge", 0.2901, 0.3966, 0.6056], ["O", 0.2359, 0.7806, 0.8414], ["O", 0.6467, 0.9197, 0.0852], ["O", 0.2789, 0.9237, 0.0657], ["O", 0.6662, 0.4191, 0.7667], ["Ge", 0.1041, 0.8554, 0.398], ["O", 0.7367, 0.9281, 0.4313], ["O", 0.7082, 0.3906, 0.1549], ["Nd", 0.387, 0.6153, 0.7572], ["O", 0.1206, 0.55, 0.1962], ["O", 0.1595, 0.8356, 0.2522], ["O", 0.4624, 0.0705, 0.0229], ["O", 0.7071, 0.2184, 0.5506], ["Ge", 0.3028, 0.839, 0.1911], ["O", 0.9872, 0.22, 0.5173], ["O", 0.0245, 0.3377, 0.2917], ["O", 0.0079, 0.4513, 0.9858], ["O", 0.8144, 0.383, 0.4081], ["O", 0.2184, 0.3554, 0.4771], ["O", 0.0054, 0.6796, 0.7981], ["O", 0.3122, 0.1133, 0.342], ["Nd", 0.8584, 0.0433, 0.5417], ["O", 0.0853, 0.7249, 0.4741], ["O", 0.5136, 0.6652, 0.4319], ["O", 0.4176, 0.9112, 0.2569], ["O", 0.469, 0.2963, 0.1848], ["O", 0.89, 0.0032, 0.0704]]}, "structure_after_r2scan": {"lattice_angstrom": [[11.338, 0.263, 0.235], [0.263, 11.162, -0.354], [0.235, -0.354, 11.263]], "sites_fractional": [["O", 0.5584, 0.9674, 0.6859], ["Ge", 0.9258, 0.6934, 0.4986], ["Ge", 0.1344, 0.6968, 0.8669], ["O", 0.4501, 0.3755, 0.4911], ["O", 0.3705, 0.7893, 0.6818], ["O", 0.865, 0.385, 0.7729], ["O", 0.7805, 0.8537, 0.8307], ["Ge", 0.4271, 0.0092, 0.3709], ["O", 0.7195, 0.6457, 0.9381], ["O", 0.0611, 0.209, 0.7785], ["Nd", 0.8119, 0.8725, 0.2627], ["O", 0.5453, 0.0733, 0.2854], ["O", 0.3431, 0.5318, 0.3249], ["O", 0.6799, 0.7198, 0.2665], ["O", 0.5299, 0.8037, 0.9096], ["Ge", 0.9273, 0.836, 0.76], ["O", 0.4959, 0.1986, 0.7604], ["O", 0.5949, 0.4568, 0.3324], ["Nd", 0.7808, 0.5446, 0.3056], ["O", 0.6338, 0.3158, 0.9355], ["O", 0.5635, 0.5039, 0.0842], ["Ge", 0.5745, 0.05, 0.129], ["O", 0.4591, 0.1246, 0.5002], ["O", 0.2757, 0.0186, 0.6824], ["Nd", 0.7747, 0.0468, 0.9433], ["O", 0.1918, 0.067, 0.902], ["O", 0.9897, 0.9556, 0.383], ["O", 0.6749, 0.1661, 0.1096], ["Nd", 0.5725, 0.7159, 0.1052], ["Nd", 0.7672, 0.5046, 0.6402], ["Ge", 0.8977, 0.299, 0.4235], ["Nd", 0.1979, 0.3619, 0.8569], ["O", 0.8815, 0.2315, 0.9574], ["O", 0.271, 0.5217, 0.5828], ["O", 0.2622, 0.2755, 0.6539], ["O", 0.8904, 0.8265, 0.6097], ["O", 0.9839, 0.9575, 0.8477], ["Ge", 0.6064, 0.3437, 0.0994], ["O", 0.8236, 0.1195, 0.7503], ["O", 0.2283, 0.5733, 0.8371], ["O", 0.9242, 0.7113, 0.3419], ["Nd", 0.2933, 0.1591, 0.1358], ["Ge", 0.4666, 0.5126, 0.4093], ["O", 0.8239, 0.1771, 0.3504], ["Nd", 0.9167, 0.2068, 0.1605], ["Nd", 0.8131, 0.4636, 0.973], ["Ge", 0.6641, 0.749, 0.8433], ["O", 0.637, 0.6818, 0.7062], ["Nd", 0.3782, 0.9438, 0.8632], ["Nd", 0.1304, 0.5165, 0.3902], ["O", 0.4384, 0.8977, 0.4801], ["Ge", 0.318, 0.8903, 0.5855], ["O", 0.0994, 0.1235, 0.1477], ["O", 0.9666, 0.5458, 0.536], ["Nd", 0.3534, 0.4822, 0.1154], ["Nd", 0.6151, 0.7979, 0.5344], ["O", 0.8901, 0.5837, 0.1291], ["O", 0.0738, 0.71, 0.0182], ["O", 0.2518, 0.3251, 0.0389], ["O", 0.7696, 0.6534, 0.5014], ["Nd", 0.6128, 0.2515, 0.3925], ["Ge", 0.5479, 0.1094, 0.6301], ["O", 0.0516, 0.0118, 0.635], ["Nd", 0.0857, 0.9429, 0.0412], ["O", 0.2182, 0.9163, 0.4724], ["Ge", 0.1122, 0.047, 0.7719], ["O", 0.4025, 0.4244, 0.8669], ["Nd", 0.1725, 0.1389, 0.5125], ["Ge", 0.0391, 0.5715, 0.0836], ["O", 0.3664, 0.6947, 0.1079], ["Ge", 0.5326, 0.3414, 0.8209], ["Ge", 0.9064, 0.2378, 0.8005], ["Ge", 0.3003, 0.3701, 0.5445], ["O", 0.1989, 0.8328, 0.8624], ["O", 0.6628, 0.918, 0.0988], ["O", 0.2874, 0.9361, 0.0744], ["O", 0.5898, 0.4379, 0.7193], ["Ge", 0.1032, 0.8491, 0.3928], ["O", 0.7291, 0.9299, 0.4389], ["O", 0.7521, 0.3754, 0.1491], ["Nd", 0.4157, 0.5869, 0.7112], ["O", 0.1444, 0.5409, 0.1851], ["O", 0.1668, 0.8216, 0.2456], ["O", 0.4681, 0.066, 0.024], ["O", 0.6731, 0.1715, 0.5678], ["Ge", 0.3107, 0.8292, 0.1783], ["O", 0.977, 0.225, 0.5268], ["O", 0.9683, 0.3774, 0.3134], ["O", 0.029, 0.4642, 0.9627], ["O", 0.7695, 0.3868, 0.4698], ["O", 0.209, 0.3275, 0.428], ["O", 0.0014, 0.7004, 0.7843], ["O", 0.2979, 0.0871, 0.3347], ["Nd", 0.8559, 0.0477, 0.5433], ["O", 0.0914, 0.7258, 0.481], ["O", 0.4991, 0.6225, 0.516], ["O", 0.4334, 0.878, 0.2547], ["O", 0.4733, 0.3023, 0.1687], ["O", 0.8904, 0.0025, 0.0987]]}, "run_times": ["r²SCAN and HSE06 on the channel's crystal in our DFT code (8 atoms): 8 s on 16 vCPUs (Intel Xeon).", "melt, quench and vibrations of the glass with PET-MAD, 6 runs (99 atoms): 1,148 to 1,833 s each on 4 vCPUs (AMD EPYC, Intel Xeon).", "r²SCAN relaxation of the glass in our DFT code, 6 runs (99 atoms): 255 to 538 s each on 16 vCPUs (AMD EPYC).", "levels of the glass in our DFT code, once with HSE06 and twice with dielectric-dependent PBE0, 6 runs (99 atoms): 263 to 742 s each on 16 vCPUs (AMD EPYC, Intel Xeon).", "melt and quench of the insulator on the channel with PET-MAD, 10 runs (279 atoms): 1,009 to 1,935 s each on 16 vCPUs (AMD EPYC).", "r²SCAN relaxation of the stack in our DFT code, 10 runs (375 atoms): 256 to 653 s each on 16 vCPUs (AMD EPYC, Intel Xeon)."]}